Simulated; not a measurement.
{"film": "amorphous In–Zn oxide (In:Zn = 1:5)", "defect": "one added H", "series": "Added H atoms in amorphous In–Zn oxide (In:Zn = 1:5), from site to site", "method": "Plane-wave PAW DFT in our DFT code, at the one k-point (¼, ¼, ¼) and at the film's own fixed lattice. r²SCAN found the structures, with the middle of a smooth cutoff at 330 eV in the searches and then at 540 eV. HSE06, DD-PBE0 and HISS are single points at those structures, at 510 eV. DD-PBE0 has 1/ε∞ = 0.253 of exact exchange, by the film's calculated ε∞, and HISS is a double range-separated hybrid. An even number of electrons was relaxed without spin, and then tested for a lower magnetic state in r²SCAN, but in the hybrids only at saddles with a narrow gap. \"HSE06, relaxed\" is no single point, but has each structure converged again in HSE06. At each charge DFT relaxed starting structures about the site, and for a full shell that stayed there a learned potential proposed more. The lowest form at the site was taken, which needn't be the lowest in the cell. Where hops were searched, it then settled, step by step, into any lower minimum that it reaches with its electrons kept, either over less than 0.2 eV or, if that minimum is no hop away, by a way no higher than its lowest hop. Values are for the settled form unless they say otherwise. H was searched throughout one sphere, of radius 3.5 Å about an O, so its forms lie at different places. At +1 it's a hydroxyl. At −1 it was searched as H⁻ on metal, and separately as a hydroxyl beside two electrons that metals trap within 4.2 Å of the H, and a level takes the lower of those in each method unless it says otherwise. That second search mostly began by drawing two metals together as the O between them made way. It had no learned potential, hops or settling, so how fast its form arises is unknown, and charge 0 wasn't started from it. A hop moves an O or H by over 1.5 Å to another site, or changes what an H is bonded to. It keeps any trapped electrons at every minimum and saddle on its way, and in r²SCAN has a barrier back of at least 0.15 eV. Its barrier is r²SCAN's highest saddle over the start, with no zero-point energy or correction for images. Where it has several, those within 0.1 eV of that one were tested too, and some lower ones, as where its prefactor is large. Its rate adds the waiting time over any of them that lengthens the wait by a quarter or more in some method. An untested one may still be the slowest. A rate is along that one way, and counts no time in any minimum but the start. A hop's end may fall further. A single hop may be undone, so these aren't the activation energies of diffusion. Climbing-image nudged elastic bands (NEBs) ran towards the likeliest neighbouring minima. A saddle was sought at each hump, and any that converged was relaxed down both sides, until saddles, or NEBs with no hump, joined the two ends, or a few rounds had run. The lowest hops found are given, with each sort of end in turn. Rates are from harmonic transition-state theory with quantum modes and no thermal expansion, times Skodje and Truhlar's tunnelling factor for a parabolic barrier. A prefactor is one saddle's rate divided by exp(−barrier/kT), so it includes the zero-point energy, which the barrier leaves out. Every method's rate has r²SCAN's prefactor, in which any other mode within 15 cm⁻¹ of zero counts as 15. The modes are the whole cell's, at the lower cutoff. Structures and charges are r²SCAN's. In, Ga and Zn count as bonded to O within 2.65, 2.35 and 2.5 Å, and to H within 2.45, 2.2 and 2.25. A bond to O is broken or made if it passes that by 0.15 Å on both sides. Coordinates are in Å from the O, the vacant site, the H or the middle of two H.", "film's_making": "The film is modelled by 6 cubic, periodic and stoichiometric cells of 150 atoms, with no surface and no hydrogen of their own. A learned potential cooled each from a melt, at 30 K/ps from 1,900 to 700 K, at no pressure. Most compositions were cooled more slowly, but those like this one then tend to crystallise. 2 more of this film's cells were dropped for beginning to crystallise. r²SCAN relaxed the cells to zero pressure, though a cube keeps a shear stress of about 1 GPa, and aged them: it put a vacancy (neutral, and +2) or a proton at each O, or a hydride beside each metal atom, relaxed, undid that and relaxed again, and kept any form that was over 0.04 eV lower with no O–O or metal–metal bond. A wider search can still find lower ones. A sputtered or ALD film isn't made so, and its structure may differ.", "known_errors": "At 34 sites r²SCAN's search was repeated with twice the effort and another seed. Of their 50 lowest barriers, 37 stayed within 0.05 eV. The rest moved by a median of 24%, and three several-fold, mostly as the defect began in another form. At the full cutoff and with opposite finite differences, 12 hops' r²SCAN prefactors moved by 0.08 of a decade (root mean square; 20%), but the harmonic approximation itself wasn't tested. Converged again in cells eight times as large, in r²SCAN at the lower cutoff, 61 barriers moved by 0.10 eV (root mean square; 12% of their mean), and most where the defect rearranges the film widely. Nine more had saddles whose filled level lay over r²SCAN's conduction edge or within 0.3 eV of it, and at least four of those ionised. Even with their electrons kept at the defect, the nine fell by 25% on average (17% in HSE06 at those structures), and two by over 75%. At the same structures, 31 r²SCAN barriers differed in VASP by 0.05 eV (root mean square; 6%). Against the RPA at the same structures, 36 barriers of defects with H were on average 12% lower in r²SCAN, and 7 to 8% in HSE06 and DD-PBE0, while HISS's scattered by 12%. For 24 of bare vacancies, the root mean square difference was 5% in HSE06 and DD-PBE0, 10% in r²SCAN and 14% in HISS. ", "lab_check": "We found no measurement of single hops in a film, or of H⁻'s, so only H⁺'s long-range diffusion was tested. For H⁺ in crystalline In₂O₃, HSE06's diffusivity at 450 °C was 6 times the measured one, within our bar of 30 times, but its activation energy was 44% (0.21 eV) too high, which misses our bar of 25%. In amorphous InGaZnO₄, HSE06's diffusivity (a geometric mean of eight cells) was off from four measured ones by a factor of 12 (from the logarithms' root mean square), within the bar of 30, being about 12 times too low at 100 °C and 19 times too high at 400. Its activation energy was 54% (0.44 eV) over the slope through those four, which misses the bar of 25%, and the other methods' were 46 to 68% over. The search was widened after the first comparison, in which HSE06 had a factor of 14 and 61%. The four are from one study, by way of a later paper's figure, of films rich in H whose ratio we took to be 1:1:1, and don't lie on one line: deuterium's slope up to 200 °C is 0.89 eV, and H's from 300 °C is 1.29. In crystalline ZnO, where we set no bar as measured slopes disagree, HSE06's diffusivity at 300 °C was about 85 times two measured ones, which traps may lower. Models of films' anneals and transistors' drift that were built on like calculations have missed their tests against measurements.", "cell": {"atoms": "In12 Zn60 O78", "side_Å": 12.24, "film's_density_g/cm³": 5.92}, "site": "cell 3, site 128, an O that was chosen at random, apart from its cell's others", "charges": [{"charge": "+1", "start": {"hydrogen_is": "a hydroxyl", "hydrogen": [{"nearest_O_Å": 0.997, "next_O_Å": 1.69, "between_those_O_Å": 2.65, "nearest_O's_metals": "Zn at 2.01 Å (4 O), Zn at 2.10 Å (4 O), In at 2.15 Å (5 O)", "Bader_charge_e": 0.61}]}, "search": "18 relaxations at neighbouring places, 33 NEBs and 39 saddles", "hops": [{"hop": "the proton moves to another O", "saddles_on_the_way": 4, "at_the_highest": "H turns on its O", "H_moves_Å": [2.34], "film's_change": {"furthest_move": "O by 1.18 Å", "move_over_0.5_Å": "5 O, 3 Zn and 1 In", "bonds_broken": "2 In–O and 4 Zn–O", "bonds_made": "1 In–O and 4 Zn–O"}, "saddle": {"its_unstable_mode_moves_most": "H", "hydrogen": [{"nearest_O_Å": 0.966, "next_O_Å": 2.41, "between_those_O_Å": 2.87, "nearest_O's_metals": "Zn at 1.95 Å (4 O), In at 2.10 Å (5 O)", "Bader_charge_e": 0.53}], "atoms_within_3.5_Å_of_the_moving_H_xyz": "H 0.00 0.00 0.00; O 0.59 0.76 0.01; Zn 1.94 -0.02 -1.17; Zn -0.52 -2.25 -0.31; Zn -2.06 0.67 0.85; O 0.82 -1.59 -1.61; In 0.54 1.52 1.97; O 0.57 -2.10 1.37; O -1.11 0.07 2.48; O -2.64 0.13 -0.88; O -1.23 2.57 1.19; Zn 2.57 -2.01 1.01", "imaginary_wavenumber_cm⁻¹": 298}, "end": {"hydrogen_is": "a hydroxyl", "hydrogen": [{"nearest_O_Å": 1.022, "next_O_Å": 1.56, "between_those_O_Å": 2.55, "nearest_O's_metals": "Zn at 1.94 Å (4 O), Zn at 2.04 Å (4 O), Zn at 2.34 Å (5 O)", "Bader_charge_e": 0.62}]}, "end_over_the_start_eV": {"r²SCAN": 0.45, "HSE06": 0.32, "DD-PBE0": 0.32, "HISS": 0.14, "HSE06, relaxed": 0.32}, "barrier_eV": {"r²SCAN": 0.7, "HSE06": 0.68, "DD-PBE0": 0.67, "HISS": 0.59, "HSE06, relaxed": 0.67}, "barrier's_range_across_methods": {"eV": 0.11, "percent_of_their_mean": 16}, "zero-point_change_eV": 0.02, "rates": {"100 °C": {"prefactor_THz": 7.8, "log10_of_the_rate_per_second": {"r²SCAN": 3.5, "HSE06": 3.8, "DD-PBE0": 3.8, "HISS": 4.9, "HSE06, relaxed": 3.8}, "range_in_decades": 1.5, "H's_rate_over_D's": 1.3}, "250 °C": {"prefactor_THz": 10.0, "log10_of_the_rate_per_second": {"r²SCAN": 6.3, "HSE06": 6.5, "DD-PBE0": 6.5, "HISS": 7.3, "HSE06, relaxed": 6.5}, "range_in_decades": 1.0, "H's_rate_over_D's": 1.2}, "400 °C": {"prefactor_THz": 12.0, "log10_of_the_rate_per_second": {"r²SCAN": 7.8, "HSE06": 8.0, "DD-PBE0": 8.0, "HISS": 8.6, "HSE06, relaxed": 8.0}, "range_in_decades": 0.8, "H's_rate_over_D's": 1.2}}}, {"hop": "the proton moves to another O", "saddles_on_the_way": 3, "at_the_highest": "H turns on its O", "H_moves_Å": [3.25], "film's_change": {"furthest_move": "In by 1.01 Å", "move_over_0.5_Å": "1 In and 1 O", "bonds_broken": "1 In–O", "bonds_made": "1 In–O"}, "saddle": {"its_unstable_mode_moves_most": "H", "hydrogen": [{"nearest_O_Å": 0.981, "next_O_Å": 2.04, "between_those_O_Å": 2.81, "nearest_O's_metals": "Zn at 2.09 Å (4 O), In at 2.19 Å (5 O), Zn at 2.42 Å (4 O), Zn at 2.45 Å (4 O)", "Bader_charge_e": 0.56}], "atoms_within_3.5_Å_of_the_moving_H_xyz": "H 0.00 0.00 0.00; O -0.77 0.36 -0.49; O 1.03 0.63 1.64; Zn 0.31 -0.66 -1.96; In -1.09 1.19 1.52; O 1.87 -1.14 -0.72; Zn 1.02 -2.53 0.38; O -1.00 -2.56 0.75; Zn -0.12 2.26 -1.84; In 2.89 0.41 0.29; O 1.08 2.78 -0.50; Zn -3.15 0.07 0.02; O 0.74 0.93 -2.99; O -0.82 -2.14 -2.29; O -2.65 -0.36 1.86; Zn 1.36 -0.75 3.06; O -2.78 2.03 0.48", "imaginary_wavenumber_cm⁻¹": 179}, "end": {"hydrogen_is": "a hydroxyl", "hydrogen": [{"nearest_O_Å": 0.98, "next_O_Å": 1.99, "between_those_O_Å": 2.95, "nearest_O's_metals": "Zn at 1.96 Å (4 O), Zn at 2.07 Å (5 O), In at 2.24 Å (6 O)", "Bader_charge_e": 0.61}]}, "end_over_the_start_eV": {"r²SCAN": 0.35, "HSE06": 0.31, "DD-PBE0": 0.31, "HISS": 0.24, "HSE06, relaxed": 0.31}, "barrier_eV": {"r²SCAN": 0.97, "HSE06": 0.99, "DD-PBE0": 0.99, "HISS": 0.95, "HSE06, relaxed": 0.98}, "barrier's_range_across_methods": {"eV": 0.03, "percent_of_their_mean": 3}, "zero-point_change_eV": 0.02, "rates": {"100 °C": {"prefactor_THz": 9.2, "log10_of_the_rate_per_second": {"r²SCAN": -0.1, "HSE06": -0.4, "DD-PBE0": -0.3, "HISS": 0.1, "HSE06, relaxed": -0.3}, "range_in_decades": 0.5, "H's_rate_over_D's": 1.1}, "250 °C": {"prefactor_THz": 12.0, "log10_of_the_rate_per_second": {"r²SCAN": 3.8, "HSE06": 3.6, "DD-PBE0": 3.6, "HISS": 3.9, "HSE06, relaxed": 3.6}, "range_in_decades": 0.3, "H's_rate_over_D's": 1.1}, "400 °C": {"prefactor_THz": 13.0, "log10_of_the_rate_per_second": {"r²SCAN": 5.9, "HSE06": 5.7, "DD-PBE0": 5.7, "HISS": 6.0, "HSE06, relaxed": 5.8}, "range_in_decades": 0.3, "H's_rate_over_D's": 1.1}}}, {"hop": "the proton moves to another O", "saddles_on_the_way": 1, "H_moves_Å": [1.98], "film's_change": {"furthest_move": "In by 0.46 Å"}, "saddle": {"its_unstable_mode_moves_most": "H", "hydrogen": [{"nearest_O_Å": 1.236, "next_O_Å": 1.24, "between_those_O_Å": 2.44, "nearest_O's_metals": "Zn at 1.96 Å (4 O), Zn at 2.09 Å (4 O), In at 2.11 Å (5 O)", "Bader_charge_e": 0.6}], "atoms_within_3.5_Å_of_the_moving_H_xyz": "H 0.00 0.00 0.00; O -0.95 0.05 -0.79; O 0.95 0.36 0.72; In -0.95 1.99 0.07; Zn -0.05 -0.58 -2.41; Zn 1.12 -0.99 2.17; O 1.68 -1.39 -1.52; In 2.79 0.12 -0.53; Zn 0.75 -2.73 -0.44; O 0.53 2.69 -1.32; O -1.25 -2.80 -0.04; Zn 1.66 2.20 1.39; Zn -3.04 -0.12 -0.67; O -1.19 1.91 2.19; O -0.68 -1.32 2.90; O 1.34 -2.82 1.43; Zn -2.04 -2.23 1.69", "imaginary_wavenumber_cm⁻¹": 1102}, "end": {"hydrogen_is": "a hydroxyl", "hydrogen": [{"nearest_O_Å": 0.986, "next_O_Å": 1.88, "between_those_O_Å": 2.82, "nearest_O's_metals": "Zn at 2.01 Å (4 O), Zn at 2.10 Å (4 O), In at 2.36 Å (6 O)", "Bader_charge_e": 0.6}]}, "end_over_the_start_eV": {"r²SCAN": 0.73, "HSE06": 0.71, "DD-PBE0": 0.71, "HISS": 0.73, "HSE06, relaxed": 0.71}, "barrier_eV": {"r²SCAN": 0.98, "HSE06": 1.01, "DD-PBE0": 1.02, "HISS": 1.11, "HSE06, relaxed": 1.0}, "barrier's_range_across_methods": {"eV": 0.13, "percent_of_their_mean": 13}, "zero-point_change_eV": -0.15, "rates": {"100 °C": {"prefactor_THz": 4800.0, "log10_of_the_rate_per_second": {"r²SCAN": 2.4, "HSE06": 2.1, "DD-PBE0": 2.0, "HISS": 0.6, "HSE06, relaxed": 2.1}, "range_in_decades": 1.8, "H's_rate_over_D's": 4.6}, "250 °C": {"prefactor_THz": 1300.0, "log10_of_the_rate_per_second": {"r²SCAN": 5.6, "HSE06": 5.4, "DD-PBE0": 5.3, "HISS": 4.4, "HSE06, relaxed": 5.4}, "range_in_decades": 1.3, "H's_rate_over_D's": 2.9}, "400 °C": {"prefactor_THz": 660.0, "log10_of_the_rate_per_second": {"r²SCAN": 7.5, "HSE06": 7.3, "DD-PBE0": 7.2, "HISS": 6.5, "HSE06, relaxed": 7.3}, "range_in_decades": 1.0, "H's_rate_over_D's": 2.3}}}]}, {"charge": "−1", "start": {"hydrogen_is": "H on metal", "hydrogen": [{"nearest_O_Å": 2.543, "its_metals": "In at 1.81 Å (5 O), Zn at 1.81 Å (4 O)", "Bader_charge_e": -0.44}]}, "search": "22 relaxations at neighbouring places, 12 NEBs and 21 saddles", "ionising": "It can give electrons to the conduction band, as it becomes a hydroxyl. In r²SCAN the lowest such way found has its top 0.74 eV over the start. That is only an upper bound, and has no rate, since the band lies well over its true edge at this k-point. That way is lower than any hop that was found at this charge, so in r²SCAN it would probably ionise first.", "hops": [{"hop": "H moves among the metals", "saddles_on_the_way": 1, "H_moves_Å": [2.95], "film's_change": {"furthest_move": "O by 0.46 Å", "bonds_made": "1 Zn–O"}, "saddle": {"its_unstable_mode_moves_most": "H", "hydrogen": [{"nearest_O_Å": 2.187, "its_metals": "Zn at 1.70 Å (4 O), Zn at 2.21 Å (4 O)", "Bader_charge_e": -0.42}], "atoms_within_3.5_Å_of_the_moving_H_xyz": "H 0.00 0.00 0.00; Zn -0.45 1.62 -0.25; O -0.93 -1.68 -1.05; Zn -0.45 -0.31 2.14; O -0.02 1.54 1.78; In 1.00 -2.30 -0.02; Zn -1.13 -0.34 -2.40; O 1.30 2.00 -1.24; O 1.12 -1.53 1.92; Zn -2.43 -1.36 0.05; O -1.39 1.69 -2.08; Zn 1.95 1.75 1.73; Zn 2.81 0.96 -1.12; O -1.99 -1.55 1.92; O -3.36 0.38 0.00; O 0.47 -0.03 -3.40", "imaginary_wavenumber_cm⁻¹": 219}, "end": {"hydrogen_is": "H on metal", "hydrogen": [{"nearest_O_Å": 2.315, "its_metals": "Zn at 1.62 Å (4 O), Zn at 1.96 Å (4 O), Zn at 2.03 Å (4 O)", "Bader_charge_e": -0.41}]}, "end_over_the_start_eV": {"r²SCAN": 0.54, "HSE06": 0.59, "DD-PBE0": 0.6, "HISS": 0.7, "HSE06, relaxed": 0.59}, "barrier_eV": {"r²SCAN": 0.83, "HSE06": 0.91, "DD-PBE0": 0.92, "HISS": 1.07, "HSE06, relaxed": 0.91}, "barrier's_range_across_methods": {"eV": 0.24, "percent_of_their_mean": 26}, "zero-point_change_eV": -0.08, "rates": {"100 °C": {"prefactor_THz": 160.0, "log10_of_the_rate_per_second": {"HSE06": 1.9, "DD-PBE0": 1.8, "HISS": -0.2, "HSE06, relaxed": 1.9}, "range_in_decades": 2.1, "H's_rate_over_D's": 1.6}, "250 °C": {"prefactor_THz": 110.0, "log10_of_the_rate_per_second": {"HSE06": 5.3, "DD-PBE0": 5.2, "HISS": 3.8, "HSE06, relaxed": 5.3}, "range_in_decades": 1.5, "H's_rate_over_D's": 1.4}, "400 °C": {"prefactor_THz": 92.0, "log10_of_the_rate_per_second": {"HSE06": 7.2, "DD-PBE0": 7.1, "HISS": 6.0, "HSE06, relaxed": 7.2}, "range_in_decades": 1.2, "H's_rate_over_D's": 1.3}}, "notes": ["At the saddle, in r²SCAN, the highest filled level lies over the conduction edge or within 0.3 eV of it, so in a larger cell the band may take its electrons.", "At the end, in r²SCAN, the highest filled level lies over the conduction edge or within 0.3 eV of it, so in a larger cell the band may take its electrons."]}, {"hop": "H moves among the metals", "saddles_on_the_way": 1, "H_moves_Å": [1.87], "film's_change": {"furthest_move": "O by 1.21 Å", "move_over_0.5_Å": "1 O", "bonds_broken": "1 Zn–O", "bonds_made": "1 In–O"}, "saddle": {"its_unstable_mode_moves_most": "H", "hydrogen": [{"nearest_O_Å": 2.381, "its_metals": "Zn at 1.66 Å (3 O)", "Bader_charge_e": -0.43}], "atoms_within_3.5_Å_of_the_moving_H_xyz": "H 0.00 0.00 0.00; Zn 0.70 1.20 0.92; Zn -1.65 -0.59 1.58; O -0.14 -1.89 1.44; Zn 1.64 0.74 -1.61; O 2.43 0.57 0.20; O 0.06 1.70 -1.84; Zn -1.79 1.55 -0.90; O -2.05 1.18 0.96; In -0.05 -2.54 -0.53; O -1.89 -1.64 -1.43; Zn 2.80 -1.32 0.26; O 1.15 0.84 2.78; Zn 1.28 -1.06 2.65; O 1.98 -0.96 -2.43; O 0.51 3.20 0.84", "imaginary_wavenumber_cm⁻¹": 140}, "end": {"hydrogen_is": "H on metal", "hydrogen": [{"nearest_O_Å": 2.316, "its_metals": "Zn at 1.61 Å (3 O), Zn at 1.88 Å (4 O)", "Bader_charge_e": -0.42}]}, "end_over_the_start_eV": {"r²SCAN": 0.76, "HSE06": 0.87, "DD-PBE0": 0.87, "HISS": 1.04, "HSE06, relaxed": 0.87}, "barrier_eV": {"r²SCAN": 0.91, "HSE06": 1.0, "DD-PBE0": 1.0, "HISS": 1.17, "HSE06, relaxed": 1.0}, "barrier's_range_across_methods": {"eV": 0.25, "percent_of_their_mean": 25}, "zero-point_change_eV": -0.06, "rates": {"100 °C": {"prefactor_THz": 76.0, "log10_of_the_rate_per_second": {"r²SCAN": 1.5, "HSE06": 0.4, "DD-PBE0": 0.4, "HISS": -1.9, "HSE06, relaxed": 0.4}, "range_in_decades": 3.4, "H's_rate_over_D's": 1.2}, "250 °C": {"prefactor_THz": 56.0, "log10_of_the_rate_per_second": {"r²SCAN": 4.9, "HSE06": 4.2, "DD-PBE0": 4.1, "HISS": 2.5, "HSE06, relaxed": 4.1}, "range_in_decades": 2.4, "H's_rate_over_D's": 1.2}, "400 °C": {"prefactor_THz": 48.0, "log10_of_the_rate_per_second": {"r²SCAN": 6.8, "HSE06": 6.2, "DD-PBE0": 6.2, "HISS": 4.9, "HSE06, relaxed": 6.2}, "range_in_decades": 1.9, "H's_rate_over_D's": 1.1}}}]}], "note_on_the_runs": "A run of rough relaxations has up to four, with the time of all and the steps of the longest.", "run_times": ["rough r²SCAN relaxations of a search, in our DFT code, 11 runs (151 atoms): 258 to 938 s each on 4 vCPUs (AMD EPYC, Intel Xeon).", "rough r²SCAN bands, with their saddles and descents, in our DFT code, 44 runs (151 atoms): 96 to 3,131 s each on 8 vCPUs (AMD EPYC, Intel Xeon).", "rough r²SCAN bands, with their saddles and descents, in our DFT code (151 atoms): 1,186 s on 4 vCPUs (Intel Xeon).", "r²SCAN saddle search and single point, in our DFT code, 6 runs (151 atoms): 150 to 382 s each on 8 vCPUs (AMD EPYC, Intel Xeon).", "single points in HSE06, DD-PBE0, HISS, with the search for lower states, in our DFT code, 10 runs (151 atoms): 40 to 91 s each on one H100.", "HSE06 saddle search and single point, in our DFT code, 5 runs (151 atoms): 28 to 35 s each on one H100.", "r²SCAN relaxation and single point, in our DFT code, 5 runs (151 atoms): 131 to 441 s each on 8 vCPUs (AMD EPYC, Intel Xeon).", "HSE06 relaxation and single point, in our DFT code, 5 runs (151 atoms): 21 to 31 s each on one H100.", "the whole cell's rough r²SCAN force constants, by finite differences, in our DFT code, 7 runs (151 atoms): 140 to 168 s each on one H100."]}